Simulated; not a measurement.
{"formula": "NiTiO3", "space_group": "R3c", "property": "refractive index and optical absorption", "method": {"name": "r²SCAN+U by independent particles, moved to HSE06's gap, without excitons, local fields, phonons or spin–orbit coupling", "program": "dft", "known_error": "We have no test on magnets, and in our tests on 54 other crystals with direct gaps over 1.2 eV, it missed the refractive index measured below the gap by 3% on average."}, "notes": ["In a magnet one shift for all transitions is crude, and those within an ion's own shell, which colour many such crystals, are missing.", "The onsets share the error of HSE06's gap. In our tests on 44 magnetic insulators of 3d metals, HSE06 missed the measured gap, mostly an edge of absorption, by 0.7 eV on average, and was usually too wide.", "Coordinates of k are in the reciprocal axes of the conventional cell.", "The remaining notes are on the crystal's structure and ground state.", "In our tests on oxides of divalent Mn or Ni, the gap in r²SCAN with a U was mostly too narrow, by up to 1.8 eV.", "r²SCAN+U can choose the wrong magnetic order, or give one to a crystal that really has none."], "caution": "The crystal's structure or ground state is in some doubt; see the notes after the results.", "structure": {"cell": {"a": 5.035, "c": 13.815}, "sites": [["Ni", "6a", 0, 0, 0], ["Ti", "6a", 0, 0, 0.2076], ["O", "18b", 0.0374, 0.3465, 0.2683]], "relaxed_in": "r²SCAN+U (U = 2.4 eV on Ni and 1.4 eV on Ti)", "starting_structure": "a calculated one from the Alexandria database"}, "values": {"refractive_index_at_long_wavelengths": 2.26, "electronic_permittivity": 5.12, "refractive_index_at_589_nm": 2.35, "refractive_index_at_589_nm_by_polarisation": {"across c": 2.39, "along c": 2.26}, "birefringence_at_long_wavelengths": 0.118, "birefringence_at_589_nm": 0.133, "abbe_number": 21, "onset_of_direct_absorption_at_1_per_μm_eV": 4.1, "onset_above_band_gap_eV": 0.05, "onset_of_direct_absorption_at_10_per_μm_eV": 4.21, "direct_absorption_at_589_nm_per_μm": 0, "efficiency_of_an_ideal_solar_cell_0.5_μm_thick_by_direct_absorption_percent": 0.0}, "ground_state": {"method": "r²SCAN+U", "program": "dft", "energy_above_hull_meV_per_atom": 10, "magnetic_order": "antiferromagnetic"}, "notes_on_the_results": {"notes": ["Every transition is moved up by 0.98 eV, which makes the least direct gap 4.09 eV, as in HSE06. The band gap in HSE06 is 4.05 eV, and without phonons nothing is absorbed between the two.", "The transition across r²SCAN+U's least direct gap, at a point near k = (0.37, 0.29, 0.21), is weak: its Kane energy 2|p|²/m is 0.05 eV, as a mean over polarisations (0.07 across c and 0.01 along c). No transition at that point up to 3.0 eV higher has a mean Kane energy of 1 eV.", "The polarisations' onsets lie close together: their spread, from where one reaches 1 per μm to where all do, is 0.05 eV.", "Up to 11 eV, the mean ε₂, smoothed, has peaks of 6.0 at 5.1 eV, 7.0 at 5.9 eV and 6.0 at 7.6 eV.", "The remaining notes are on the crystal's structure and ground state.", "The crystal lies 10 meV per atom above another structure of this formula, a measured one (COD 9007389) in space group R-3."]}, "run_times": {"this_property": ["HSE06 single point with band energies (10 atoms, 4×4×4 k-mesh, bands at 7 k-points, spin-polarised): 29 s on 16 vCPUs (AMD EPYC).", "r²SCAN+U single point with independent-particle optics, 2 runs (10 atoms, 432 k-points, spin-polarised): 29 s (1 k-point for the optics, 35 empty bands) and 2.5 min (46 empty bands) on 16 vCPUs (AMD EPYC).", "Together these used 55 vCPU-minutes."]}}